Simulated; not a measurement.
{"formula": "LaTiNbGe2", "space_group": "I-4m2", "property": "electric field gradients and quadrupole couplings", "method": {"name": "r²SCAN", "program": "dft", "known_error": "In our tests on 74 crystals, none a known magnet or with a U, 83 quadrupole couplings lay typically 10% from the measured ones, but small ones can be far off, and in four salts with nearly degenerate d orbitals Fe's Mössbauer splittings were mostly 1.6 to 3 times too large."}, "notes": ["The gradients are for atoms at rest. Vzz is the tensor's principal value of largest size. A coupling is the size of eQVzz/h, for the isotope's tabulated quadrupole moment Q (Stone, IAEA, INDC(NDS)-0833, 2021).", "The gradients are those of the magnetic state, whose order, uneven filling of the orbitals or slight distortion can give a site a gradient or an asymmetry that the structure's symmetry forbids. Where it makes a site's atoms differ, the largest is given. An NQR line leaves out the hyperfine field of that order, which would split it."], "caution": "Some of these results are doubtful; see the notes after them.", "structure": {"cell": {"a": 4.134, "c": 12.152}, "sites": [["La", "2a", 0, 0, 0], ["Ti", "2c", 0, 0.5, 0.25], ["Nb", "2d", 0, 0.5, 0.75], ["Ge", "4e", 0, 0, 0.3901]], "relaxed_in": "r²SCAN", "starting_structure": "a calculated one from the Alexandria database"}, "values": {"sites": {"La": {"Vzz_1e21_V_per_m2": -8.44, "asymmetry": 0.0, "isotope": "139La", "quadrupole_coupling_size_MHz": 42.0, "highest_NQR_line_MHz": 9.01}, "Ti": {"Vzz_1e21_V_per_m2": 1.96, "asymmetry": 0.24, "isotope": "49Ti", "quadrupole_coupling_size_MHz": 11.7, "highest_NQR_line_MHz": 2.49}, "Nb": {"Vzz_1e21_V_per_m2": -0.98, "asymmetry": 0.37, "Vzz_axis": "along c", "isotope": "93Nb", "quadrupole_coupling_size_MHz": 7.61, "highest_NQR_line_MHz": 1.25}, "Ge": {"Vzz_1e21_V_per_m2": 9.52, "asymmetry": 0.09, "isotope": "73Ge", "quadrupole_coupling_size_MHz": 45.1, "highest_NQR_line_MHz": 7.52}}}, "ground_state": {"method": "r²SCAN", "program": "dft", "energy_above_hull_meV_per_atom": 69, "magnetic_order": "antiferromagnetic"}, "notes_on_the_results": {"notes": ["By Löwdin's projections, Nb's d orbitals hold 4.42 electrons, and dxy + dx²−y² − (dxz + dyz)/2 − dz² is +0.16, with z along the axis of Vzz. These counts move charge from anions to cations, so they compare only between sites with like neighbours, and to about 0.03 electron. A positive imbalance makes Vzz more positive, but uneven p orbitals, which aren't counted, often outweigh it.", "At La, Ti and Ge, a coarser mesh of k-points may change the gradient by up to a quarter, or by 0.04 × 10²¹ V/m² where it is small.", "The remaining notes are on the crystal's structure and ground state.", "Only some starts reach its moments, and DFT often gives such a metal moments that the real one lacks, so this one's may not be real.", "In its magnetic order, a distortion strains the crystal by up to 0.4%, which is averaged out in the structure that is given."]}, "run_times": {"this_property": ["r²SCAN single point with electric field gradients, 2 runs (10 atoms, spin-polarised): 1.9 min (972 k-points) and 3.7 min (1,920 k-points) on 16 vCPUs (AMD EPYC).", "r²SCAN single point (10 atoms, 576 k-points, spin-polarised): 92 s on 16 vCPUs (AMD EPYC).", "Together these used 1.9 vCPU-hours."]}}